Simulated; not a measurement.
{"formula": "MnFe4", "space_group": "Fmmm", "property": "Bader charges", "method": {"name": "r²SCAN, with Bader's analysis of the density", "program": "our DFT code", "known_error": "In our tests on over 100 crystals, our DFT code's and VASP's mean charges of an element differed by 0.01 e in the median, and by about 0.3 e at most, in perchlorates, where our DFT code's match a calculation with all the electrons."}, "notes": ["Sites are numbered by element in the order of the structure's list, and are given only where an element's atoms differ by 0.05 e or more.", "A Bader charge is not an oxidation state: in a salt it's usually smaller, and in an alloy it also counts how the atoms share the space.", "Our own script averages the atoms' charges, and gives any maximum of the density on a bond between two like atoms of a non-metal or metalloid to those atoms.", "Electrons between the atoms, as in an electride, count as an atom's unless the density has a maximum there.", "The remaining notes are on the crystal's structure and ground state.", "r²SCAN puts the magnetic metals Cr, Fe and Co too low in energy beside many of their compounds, so one that has been made can seem unstable, most of all where that element is among its competing phases.", "r²SCAN can give a metal moments that are too large, or that the real one lacks, and can choose the wrong order."], "values": {"mean_charges_e": {"Mn": 0.13, "Fe": -0.03}, "charges_of_unlike_sites_e": {"Fe1": 0.01, "Fe2": -0.08}, "mean_basin_volumes_Å3": {"Mn": 12.1, "Fe": 12.1}}, "structure": {"cell": {"a": 2.98, "b": 4.047, "c": 20.065}, "sites": [["Mn", "4a", 0, 0, 0], ["Fe", "8i", 0, 0, 0.2004], ["Fe", "8i", 0, 0, 0.3979]], "relaxed_in": "r²SCAN", "starting_structure": "a calculated one from the Materials Project"}, "ground_state": {"method": "r²SCAN", "program": "our DFT code", "energy_above_hull_meV_per_atom": 86, "magnetic_order": "antiferromagnetic"}, "run_times": {"this_property": ["Our DFT code, r²SCAN single point with Bader charges (10 atoms, 800 k-points, spin-polarised): 50 s on 16 vCPUs (AMD EPYC)."]}}